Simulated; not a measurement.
{"formula": "KNa(BH4)2", "space_group": "R-3m", "property": "effective masses", "method": {"name": "r²SCAN without spin–orbit coupling or phonons, as the bare bands' conductivity masses, averaged over each edge's carriers at 300 K", "program": "The DFT code and BoltzTraP2 26.3.1", "known_error": "We have no test on bands as narrow as its holes', whose masses depend strongly on the functional, and whose real carriers often hop as small polarons, while in our tests the electrons' masses of 12 semiconductors were 8% off HSE06's."}, "notes": ["A carrier's mass is the harmonic mean over directions.", "The distance to the next band is the least at one k-point, among the states within 0.1 eV of the edge.", "Coordinates of k are in the reciprocal axes of the conventional cell.", "The remaining notes are on the crystal's structure and ground state.", "The gap in r²SCAN is typically 20 to 30% too narrow, by our tests."], "caution": "The crystal's structure or ground state is in some doubt; see the notes after the results.", "values": {"electron_mass_mₑ": 0.75, "electron_masses_by_direction_mₑ": {"in the ab plane": 0.76, "along c": 0.75}, "electron_density_of_states_mass_mₑ": 2.3, "effective_density_of_conduction_states_at_300_K_per_cm3": 8.9e+19, "conduction_bottom_at": "zone-boundary point k = (0, 0.5, 1)", "distance_to_the_next_conduction_band_eV": 0.9, "hole_mass_mₑ": 5.3, "hole_masses_by_direction_mₑ": {"in the ab plane": 4.2, "along c": 11}, "hole_density_of_states_mass_mₑ": 13, "effective_density_of_valence_states_at_300_K_per_cm3": 1.2e+21, "valence_top_at": "near k = (0.1, 0, 0)", "distance_to_the_next_valence_band_eV": 0.12}, "structure": {"cell": {"a": 4.587, "c": 20.235}, "sites": [["K", "3a", 0, 0, 0], ["Na", "3b", 0, 0, 0.5], ["B", "6c", 0, 0, 0.2384], ["H", "6c", 0, 0, 0.1782], ["H", "18h", 0.1447, 0.8553, 0.2592]], "relaxed_in": "r²SCAN", "starting_structure": "a calculated one from the Materials Project"}, "ground_state": {"method": "r²SCAN", "program": "dft", "energy_above_hull_meV_per_atom": 1, "magnetic_order": "none"}, "notes_on_the_results": {"notes": ["The remaining notes are on the crystal's structure and ground state.", "Only estimates put some other structures of this formula higher, so one may still be lower. They rest on stored DFT results in the DFT code's r²SCAN+rVV10, shifted by a fit to the scale of the DFT code's r²SCAN. Only the shift depends on structures that a learned potential relaxed."]}, "run_times": {"this_property": ["r²SCAN single point with band energies, 3 runs (12 atoms, 108 k-points): from 4 s (bands at 1 k-point) to 6 s (bands at 6 k-points) on 4 vCPUs (Intel Xeon), summing to 16 s.", "r²SCAN single point with band energies, 4 runs (12 atoms, 108 k-points): from 3 s (bands at 320 k-points) to 9 s (bands at 295 k-points) on 16 vCPUs, summing to 21 s.", "BoltzTraP2, band interpolation and Boltzmann transport (12 atoms, 7 bands, 576 irreducible k-points): 43 s on 4 vCPUs (AMD EPYC).", "Together these used 9.5 vCPU-minutes."]}}